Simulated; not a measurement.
{"formula": "CaY4Si3O13", "space_group": "P6_3", "property": "band gap under pressure", "method": {"name": "r²SCAN, from cells of slightly less and more volume with the shape and atoms relaxed, at 0 K", "program": "dft", "known_error": "In our tests of r²SCAN on nine mostly stiff crystals without moments, the gap's dE/d ln V was on average 1.0 eV from the measured one and its dE/dP 7 meV per GPa, though a soft crystal's error per GPa can be many times that."}, "notes": ["The remaining notes are on the crystal's structure and ground state.", "The gap in r²SCAN is typically 20 to 30% too narrow, by our tests."], "caution": "Some of these results are doubtful; see the notes after them.", "values": {"gap_slope_with_pressure_meV_per_GPa": null, "gap_slope_with_log_volume_eV": null, "least_direct_gap_slope_with_log_volume_eV": null, "hydrostatic_bulk_modulus_GPa": 137}, "structure": {"cell": {"a": 9.346, "c": 6.79}, "sites": [["Ca", "2b", "1/3", "2/3", 0.0006], ["Y", "2b", "1/3", "2/3", 0.4972], ["Y", "6c", 0.0031, 0.7661, 0.2471], ["Si", "6c", 0.0273, 0.6288, 0.7493], ["O", "2a", 0, 0, 0.2445], ["O", "6c", 0.0893, 0.751, 0.558], ["O", "6c", 0.0914, 0.7547, 0.9364], ["O", "6c", 0.1255, 0.5261, 0.7402], ["O", "6c", 0.1705, 0.4865, 0.2561]], "relaxed_in": "r²SCAN", "starting_structure": "a guess, made by putting other elements into another crystal's structure, and relaxing or resizing it with learned potentials"}, "ground_state": {"method": "r²SCAN", "program": "dft", "energy_above_hull_meV_per_atom": 0, "band_gap_eV": 5.49, "magnetic_order": "none"}, "notes_on_the_results": {"notes": ["With 2% less and more volume (steps of 0.02 in ln V), and the shape and atoms relaxed, the pressure changes by +2.90 and −2.57 GPa, which is a bulk modulus of 137 GPa. Each 1% of volume changes a by 0.42% and c by 0.17%.", "The r²SCAN gap changes by +55 meV when squeezed and by −101 meV when stretched. Those make no single slope. The squeezed side alone gives a dE/d ln V of −2.75 eV and the stretched side −5.07, and neither counts as a result.", "The least direct gap changes by +64 meV when squeezed and by −113 meV when stretched. Those make no single slope. The squeezed side alone gives a dE/d ln V of −3.21 eV and the stretched side −5.65, and neither counts as a result.", "Its elastic constants didn't settle whether the structure is mechanically stable, and these results are for it with its symmetry kept."]}, "run_times": {"this_property": ["r²SCAN relaxation in a fixed cell, 7 runs (42 atoms, 96 k-points): from 23 s (3 steps) to 44 s (5 steps) on 16 vCPUs (AMD EPYC), summing to 4.0 min.", "r²SCAN single point with band energies, 3 runs (42 atoms, 36 k-points): from 26 s to 31 s (both of those: bands at 31 k-points) on 16 vCPUs (AMD EPYC), summing to 88 s.", "Together these used 88 vCPU-minutes."]}}